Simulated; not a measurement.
{"series": "Core levels after a step on amorphous InGaZnO₄ with 6.9 OH per nm²: first AlL₃ binds at O–H and loses L as HL; and in this step the grafted group loses L as HL to another O–H", "what_changes": "the ligand L", "about": "These values are gathered from the members' own records, and the series may have further members that aren't given here. A pair of members is compared in the methods that have both. The methods disagree on it if two put it in opposite orders, each by more than any stated margin, and it's otherwise too close to tell if one is within that margin. Signs are counted likewise. A percentage is null where the mean size is within the margin. Agreement between methods doesn't show that they're right.", "quantities": [{"quantity": "Al 2p3/2 binding energy from the clean face's vacuum level, in eV", "methods_and_checks": ["Plane-wave PAW DFT in VASP 6.6.1, as the difference of total energies with and without a core hole, corrected on a surface for the hole's periodic images. Each functional takes the same structure, which r²SCAN+rVV10 in our DFT code relaxed, mostly from a learned potential's proposal. Each element's binding energies are tied to one measured line, so the functionals' agreement on their size shows little, and it's their changes between members that test them. The runs have a frozen core, and on our test molecules r²SCAN's 2p shifts of Al, Si, P and S were on average 6 to 7% larger than all-electron PySCF's, by up to 0.6 eV, and some metals' were off by as large a share or more. A small shift whose initial- and final-state parts nearly cancel can be off by a larger one. A member with unlike atoms of an element gives the sort that its note names. Unless the quantity names an element, that atom can be of another element from one member to the next, as the one that binds comes first. Outside metals each face has its own zero, its vacuum level, so a change of binding energy between faces includes that of their potentials, and spectra wouldn't show it as it stands. Members can differ in their site and coverage, and their own records have the known errors."], "members": [{"member": "Cl", "note": "2p3/2 of Al in AlCl, bonded to Cl, and to 3 O of the surface; its own record has a doubt; its sort is unchecked against measurements", "r²SCAN": 78.4, "HSE06": 78.34, "PBEsol": 78.24}, {"member": "Et", "note": "2p3/2 of Al in C2H5Al, bonded to C, and to 3 O of the surface; its own record has a doubt; its sort is unchecked against measurements", "r²SCAN": 78.0, "HSE06": 77.97, "PBEsol": 77.87}, {"member": "Me", "note": "2p3/2 of Al in CH3Al, bonded to C, and to 3 O of the surface; its sort is unchecked against measurements", "r²SCAN": 78.18, "HSE06": 78.15, "PBEsol": 78.04}], "agreement": {"margin": 0.1, "all methods": {"on_each_member's_sign": {"agree": 3, "disagree": 0}, "on_each_pair's_order": {"agree": 3, "disagree": 0}}, "HSE06 against r²SCAN": {"on_each_member's_sign": {"agree": 3, "disagree": 0}, "on_each_pair's_order": {"agree": 3, "disagree": 0}, "mean_difference": -0.04, "mean_absolute_difference_as_percent_of_the_mean_size": 0.1, "mean_absolute_difference_in_changes_between_members_as_percent_of_their_mean_size": 7.5}, "PBEsol against r²SCAN": {"on_each_member's_sign": {"agree": 3, "disagree": 0}, "on_each_pair's_order": {"agree": 3, "disagree": 0}, "mean_difference": -0.143, "mean_absolute_difference_as_percent_of_the_mean_size": 0.2, "mean_absolute_difference_in_changes_between_members_as_percent_of_their_mean_size": 7.5}}}, {"quantity": "shift from the substrate's own line, of a surface atom that the species has changed, in eV", "methods_and_checks": ["Plane-wave PAW DFT in VASP 6.6.1, as the difference of total energies with and without a core hole, corrected on a surface for the hole's periodic images. Each functional takes the same structure, which r²SCAN+rVV10 in our DFT code relaxed, mostly from a learned potential's proposal. Each element's binding energies are tied to one measured line, so the functionals' agreement on their size shows little, and it's their changes between members that test them. The runs have a frozen core, and on our test molecules r²SCAN's 2p shifts of Al, Si, P and S were on average 6 to 7% larger than all-electron PySCF's, by up to 0.6 eV, and some metals' were off by as large a share or more. A small shift whose initial- and final-state parts nearly cancel can be off by a larger one. A member with unlike atoms of an element gives the sort that its note names. Unless the quantity names an element, that atom can be of another element from one member to the next, as the one that binds comes first. Outside metals each face has its own zero, its vacuum level, so a change of binding energy between faces includes that of their potentials, and spectra wouldn't show it as it stands. Members can differ in their site and coverage, and their own records have the known errors."], "members": [{"member": "Cl", "note": "1s of surface O bonded to H and In, and to Al of the species; its own record has a doubt; its sort is unchecked against measurements", "r²SCAN": 2.17, "HSE06": 2.13, "PBEsol": 2.09}, {"member": "Et", "note": "1s of surface O bonded to Ga, and to Al of the species; its own record has a doubt; its sort is unchecked against measurements", "r²SCAN": -0.14, "HSE06": -0.19, "PBEsol": -0.14}, {"member": "Me", "note": "1s of surface O bonded to Ga and In, and to Al of the species; its sort is unchecked against measurements", "r²SCAN": 0.83, "HSE06": 0.87, "PBEsol": 0.83}], "agreement": {"margin": 0.1, "all methods": {"on_each_member's_sign": {"agree": 3, "disagree": 0}, "on_each_pair's_order": {"agree": 3, "disagree": 0}}, "HSE06 against r²SCAN": {"on_each_member's_sign": {"agree": 3, "disagree": 0}, "on_each_pair's_order": {"agree": 3, "disagree": 0}, "mean_difference": -0.0167, "mean_absolute_difference_as_percent_of_the_mean_size": 4.1, "mean_absolute_difference_in_changes_between_members_as_percent_of_their_mean_size": 3.9}, "PBEsol against r²SCAN": {"on_each_member's_sign": {"agree": 3, "disagree": 0}, "on_each_pair's_order": {"agree": 3, "disagree": 0}, "mean_difference": -0.0267, "mean_absolute_difference_as_percent_of_the_mean_size": 2.5, "mean_absolute_difference_in_changes_between_members_as_percent_of_their_mean_size": 3.5}}}, {"quantity": "C 1s binding energy from the clean face's vacuum level, in eV", "methods_and_checks": ["Plane-wave PAW DFT in VASP 6.6.1, as the difference of total energies with and without a core hole, corrected on a surface for the hole's periodic images. Each functional takes the same structure, which r²SCAN+rVV10 in our DFT code relaxed, mostly from a learned potential's proposal. Each element's binding energies are tied to one measured line, so the functionals' agreement on their size shows little, and it's their changes between members that test them. The runs have a frozen core, and on our test molecules r²SCAN's 2p shifts of Al, Si, P and S were on average 6 to 7% larger than all-electron PySCF's, by up to 0.6 eV, and some metals' were off by as large a share or more. A small shift whose initial- and final-state parts nearly cancel can be off by a larger one. A member with unlike atoms of an element gives the sort that its note names. Unless the quantity names an element, that atom can be of another element from one member to the next, as the one that binds comes first. Outside metals each face has its own zero, its vacuum level, so a change of binding energy between faces includes that of their potentials, and spectra wouldn't show it as it stands. Members can differ in their site and coverage, and their own records have the known errors."], "members": [{"member": "Et", "note": "1s of C in C2H5Al, bonded to 2 H, C and Al; its own record has a doubt; its sort is unchecked against measurements", "r²SCAN": 287.73, "HSE06": 287.79, "PBEsol": 287.86}, {"member": "Me", "note": "1s of C in CH3Al, bonded to 3 H and Al; its sort is unchecked against measurements", "r²SCAN": 287.87, "HSE06": 287.92, "PBEsol": 287.97}], "agreement": {"margin": 0.1, "all methods": {"on_each_member's_sign": {"agree": 2, "disagree": 0}, "on_each_pair's_order": {"agree": 1, "disagree": 0}}, "HSE06 against r²SCAN": {"on_each_member's_sign": {"agree": 2, "disagree": 0}, "on_each_pair's_order": {"agree": 1, "disagree": 0}, "mean_difference": 0.055, "mean_absolute_difference_as_percent_of_the_mean_size": 0.0, "mean_absolute_difference_in_changes_between_members_as_percent_of_their_mean_size": 7.1}, "PBEsol against r²SCAN": {"on_each_member's_sign": {"agree": 2, "disagree": 0}, "on_each_pair's_order": {"agree": 1, "disagree": 0}, "mean_difference": 0.115, "mean_absolute_difference_as_percent_of_the_mean_size": 0.0, "mean_absolute_difference_in_changes_between_members_as_percent_of_their_mean_size": 21.4}}}]}